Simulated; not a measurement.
{"material": "PdCoO₂ on β-Ga₂O₃(010)", "family": "contacts to zinc oxide and gallium oxide", "design": {"semiconductor": "beta-Ga2O3", "face": "(010)", "contact": "PdCoO2"}, "name": "PdCoO₂ on β-Ga₂O₃(010)", "semiconductor": "beta-Ga2O3", "semiconductor_face": "(010)", "contact": "PdCoO2", "contact_structure": "delafossite", "contact_space_group": "R-3m", "spin": "none, so any magnetic order is left out", "terminating_element": null, "segregated_element": null, "method": "Periodic cells of alternating semiconductor and contact, each with two interfaces and its own orientation of the contact, which takes the strain. The learned potential PET-MAD chose each cell's endings and arrangement. The DFT code then relaxed all but the semiconductor's middle in r²SCAN (PAW, 480 eV). A barrier joins r²SCAN's Fermi level to the bulk's HSE06 band edges through the electrostatic potential in that middle. It and the interface energy are means of the cell's two interfaces. The interface energy is against the bulk semiconductor and the strained contact, whose strain energy is the learned potential's, at the chemical potentials given, which are in the middle of any range that is left free, and against the pure element for any added atoms. That with no reservoir has each cell at the potentials that favour it least, of those that the two crystals allow. A relaxation has settled once its forces are under 0.12 eV/Å and the next step promises under 0.03 eV, or once they are under 0.35 eV/Å and two steps have gained under 0.03 eV.", "check_against_measurements": {"summary": "This method failed its comparison with measurements on such contacts. Against published electron barriers of 28 contacts on ZnO and β-Ga₂O₃, it was 0.57 eV off (root mean square), and 0.28 eV too low on average. The difference between two contacts was 0.75 eV off, which is worse than the 0.25 eV of predicting none, as it makes barriers vary with the metal far more than measured ones do. Compounds and interface energies are unchecked. That comparison came before the search was made to favour stoichiometric faces, and a rerun of most of its cases was still worse than predicting none. The calculated gaps of ZnO and β-Ga₂O₃ are only 2.50 and 4.19 eV, against a measured 3.35 (as quoted in Allen's thesis, University of Canterbury, 2008) and 4.88 (as quoted by Mock et al., Physical Review B 96, 245205, 2017), so hole barriers are probably too low. So these values are this method's, and aren't known to be a real contact's.", "properties": {}}, "notes": ["every interface is clean and at 0 K; the search lets the outer 3 to 4 Å of each crystal mix, which for a reactive metal can take up most or all of the contact, as that may be only 11 Å thick", "the search is short and can miss the lowest arrangement, and the barriers have no image lowering or band bending", "the k-mesh is shifted to leave out the zone's centre, so states at a band's very edge aren't sampled; a negative barrier means that the Fermi level lies in the band, and its size is rough"], "caution": "Some of these results are doubtful; see the notes after them.", "electron_barrier_eV": 1.25, "hole_barrier_eV": 2.94, "hse06_band_gap_eV": 4.19, "interface_energy_J_per_m2": 0.71, "interface_energy_with_no_reservoir_J_per_m2": 2.69, "values_are": "means over the cells", "cells_without_a_result": 0, "barrier_standard_error_eV": 0.28, "barrier_standard_error_is": "from the difference between a cell's two interfaces", "chemical_potentials_against_the_elements_eV": {"Ga": -4.14, "O": -0.72, "Pd": -1.44, "Co": -1.44}, "cells": [{"contact_face": "(0001)", "contact_strains_percent": [6.8, -6.4], "area_angstrom2": 69.1, "formula": "Co30Ga63O151Pd20", "electron_barrier_eV": 1.53, "hole_barrier_eV": 2.66, "interface_energy_J_per_m2": 0.66, "rough_electron_barriers_at_the_semiconductors_upper_and_lower_faces_from_the_field_in_its_middle_eV": [1.16, 1.89], "k_mesh": [6, 2, 1], "largest_force_eV_per_angstrom": 0.025, "relaxation_settled": true, "thickest_mixed_layer_angstrom": 0.0, "contact_atoms": 110, "contact_atoms_over_3.6_angstrom_from_the_semiconductors": 71, "structure_from_the_learned_potential": {"lattice_angstrom": [[5.808, 0.0, 0.0], [2.884, 11.902, 0.0], [3.345, 3.43, 40.126]], "species": ["O", "O", "O", "O", "O", "O", "O", "O", "O", "O", "Co", "Co", "Co", "Co", "Co", "Co", "Co", "Co", "Co", "Co", "O", "O", "O", "O", "O", "O", "O", "O", "O", "O", "Ga", "Ga", "Ga", "O", "O", "O", "O", "O", "Ga", "Ga", "O", "O", "O", "Ga", "O", "Ga", "Ga", "O", "Ga", "Ga", "O", "O", "Ga", "O", "O", "O", "O", "O", "Ga", "O", "O", "Ga", "O", "O", "Ga", "Ga", "Ga", "Ga", "Ga", "Ga", "O", "O", "O", "O", "O", "O", "Ga", "Ga", "Ga", "Ga", "O", "O", "O", "O", "O", "O", "Ga", "Ga", "Ga", "Ga", "O", "O", "O", "O", "O", "O", "Ga", "Ga", "Ga", "Ga", "O", "O", "O", "O", "O", "O", "Ga", "Ga", "Ga", "Ga", "O", "O", "O", "O", "O", "O", "Ga", "Ga", "Ga", "Ga", "O", "O", "O", "O", "O", "O", "Ga", "Ga", "Ga", "Ga", "O", "O", "O", "O", "O", "O", "Ga", "Ga", "Ga", "Ga", "O", "O", "O", "O", "O", "O", "Ga", "Ga", "Ga", "Ga", "O", "O", "O", "O", "O", "O", "Ga", "Ga", "O", "O", "O", "O", "O", "O", "Ga", "Ga", "O", "Ga", "Ga", "O", "Ga", "Ga", "O", "O", "O", "O", "O", "O", "O", "O", "Ga", "Ga", "Ga", "Ga", "O", "O", "O", "O", "O", "O", "O", "O", "O", "O", "Co", "Co", "Co", "Co", "Co", "Co", "Co", "Co", "Co", "Co", "O", "O", "O", "O", "O", "O", "O", "O", "O", "O", "Pd", "Pd", "Pd", "Pd", "Pd", "Pd", "Pd", "Pd", "Pd", "Pd", "O", "O", "O", "O", "O", "O", "O", "O", "O", "O", "Co", "Co", "Co", "Co", "Co", "Co", "Co", "Co", "Co", "Co", "O", "O", "O", "O", "O", "O", "O", "O", "O", "O", "Pd", "Pd", "Pd", "Pd", "Pd", "Pd", "Pd", "Pd", "Pd", "Pd"], "cartesian_positions_angstrom": [[2.489, 3.071, -15.855], [5.41, 3.074, -15.844], [4.207, 0.665, -15.84], [5.928, 10.216, -15.842], [4.749, 7.809, -15.832], [1.313, 0.651, -15.831], [3.025, 10.187, -15.817], [7.67, 7.764, -15.79], [3.597, 5.455, -15.784], [6.519, 5.473, -15.761], [6.174, 8.612, -14.916], [2.714, 1.48, -14.89], [3.939, 3.813, -14.878], [5.623, 1.44, -14.875], [0.983, 3.834, -14.86], [3.254, 8.567, -14.852], [7.365, 10.962, -14.854], [4.408, 10.984, -14.845], [4.992, 6.234, -14.794], [2.143, 6.196, -14.768], [1.191, 2.24, -13.991], [4.137, 2.236, -13.982], [7.573, 9.36, -13.952], [2.923, 11.758, -13.932], [4.671, 9.313, -13.905], [5.288, 4.61, -13.888], [5.825, 11.807, -13.882], [3.516, 7.006, -13.854], [2.483, 4.484, -13.851], [6.255, 7.16, -13.744], [5.5, 8.366, -12.319], [2.679, 3.928, -12.027], [2.918, 0.096, -11.984], [6.02, 10.072, -11.855], [2.603, 2.009, -11.832], [1.619, 5.697, -11.788], [4.411, 7.626, -10.969], [4.156, 4.348, -10.882], [2.681, 6.886, -10.833], [5.92, 5.018, -10.822], [4.334, 0.035, -10.685], [4.359, 11.899, -10.686], [7.062, 8.091, -10.657], [7.197, 10.026, -10.439], [1.454, 3.741, -10.421], [1.461, 1.846, -10.36], [4.3, 10.853, -9.182], [5.825, 5.914, -9.19], [5.681, 7.802, -9.175], [4.361, 1.033, -9.153], [2.818, 6.033, -9.163], [2.716, 9.933, -9.112], [2.989, 4.133, -9.094], [5.827, 9.793, -9.048], [5.944, 1.92, -9.025], [2.851, 2.103, -8.99], [4.499, 7.884, -7.646], [4.376, 11.854, -7.617], [5.82, 4.9, -7.642], [4.2, 4.047, -7.618], [4.299, 0.011, -7.604], [2.877, 7.038, -7.629], [7.101, 8.015, -7.612], [1.585, 3.905, -7.575], [7.311, 9.991, -7.537], [1.375, 1.895, -7.514], [4.342, 10.826, -6.086], [4.346, 1.064, -6.087], [2.989, 4.09, -6.069], [5.696, 7.823, -6.084], [2.742, 9.924, -6.071], [5.944, 1.965, -6.059], [5.917, 9.826, -6.071], [2.772, 2.07, -6.068], [2.85, 6.016, -6.095], [5.848, 5.902, -6.095], [5.802, 4.873, -4.557], [2.89, 7.029, -4.557], [7.328, 10.013, -4.557], [1.364, 1.888, -4.557], [4.192, 3.996, -4.557], [4.5, 7.906, -4.557], [1.58, 3.888, -4.557], [7.111, 8.013, -4.557], [4.309, 0.045, -4.557], [4.382, 11.857, -4.557], [4.339, 10.824, -3.038], [4.352, 1.078, -3.038], [2.982, 4.062, -3.038], [5.709, 7.839, -3.038], [2.729, 9.947, -3.038], [5.962, 1.955, -3.038], [5.926, 9.839, -3.038], [2.766, 2.062, -3.038], [2.847, 5.996, -3.038], [5.844, 5.906, -3.038], [5.802, 4.873, -1.519], [2.89, 7.029, -1.519], [7.328, 10.013, -1.519], [1.364, 1.888, -1.519], [4.192, 3.996, -1.519], [4.5, 7.906, -1.519], [1.58, 3.888, -1.519], [7.111, 8.013, -1.519], [4.309, 0.045, -1.519], [4.382, 11.857, -1.519], [4.339, 10.824, 0.0], [4.352, 1.078, 0.0], [2.982, 4.062, 0.0], [5.709, 7.839, 0.0], [2.729, 9.947, 0.0], [5.962, 1.955, 0.0], [5.926, 9.839, 0.0], [2.766, 2.062, 0.0], [2.847, 5.996, 0.0], [5.844, 5.906, 0.0], [5.802, 4.873, 1.519], [2.89, 7.029, 1.519], [7.328, 10.013, 1.519], [1.364, 1.888, 1.519], [4.192, 3.996, 1.519], [4.5, 7.906, 1.519], [1.58, 3.888, 1.519], [7.111, 8.013, 1.519], [4.309, 0.045, 1.519], [4.382, 11.857, 1.519], [4.339, 10.824, 3.038], [4.352, 1.078, 3.038], [2.982, 4.062, 3.038], [5.709, 7.839, 3.038], [2.729, 9.947, 3.038], [5.962, 1.955, 3.038], [5.926, 9.839, 3.038], [2.766, 2.062, 3.038], [2.847, 5.996, 3.038], [5.844, 5.906, 3.038], [5.802, 4.873, 4.557], [2.89, 7.029, 4.557], [7.328, 10.013, 4.557], [1.364, 1.888, 4.557], [4.192, 3.996, 4.557], [4.5, 7.906, 4.557], [1.58, 3.888, 4.557], [7.111, 8.013, 4.557], [4.309, 0.045, 4.557], [4.382, 11.857, 4.557], [4.34, 10.785, 6.05], [4.397, 1.074, 6.094], [2.942, 4.135, 6.033], [5.714, 7.768, 6.068], [2.734, 9.896, 6.078], [5.993, 1.976, 6.097], [5.923, 9.801, 6.145], [2.824, 2.072, 5.975], [2.773, 6.049, 6.123], [5.845, 5.868, 6.124], [1.569, 1.807, 7.405], [7.323, 10.084, 7.527], [1.515, 3.851, 7.579], [4.093, 4.154, 7.544], [7.071, 7.994, 7.635], [4.351, 11.797, 7.552], [4.468, 7.708, 7.655], [4.42, 0.125, 7.652], [5.77, 4.857, 7.699], [2.815, 6.909, 7.772], [2.778, 1.964, 8.789], [5.687, 7.732, 9.057], [3.025, 3.91, 9.109], [8.124, 10.097, 9.235], [3.958, 10.983, 9.198], [4.484, 1.155, 9.348], [5.81, 5.687, 9.407], [2.851, 5.982, 9.435], [5.247, 9.694, 9.392], [0.464, 0.716, 9.884], [4.623, 3.079, 9.919], [3.31, 0.117, 10.348], [6.84, 8.123, 10.404], [1.746, 3.455, 10.428], [6.689, 10.145, 10.536], [1.988, 1.55, 10.603], [5.885, 4.158, 10.687], [2.141, 6.816, 10.962], [7.219, 5.767, 12.375], [6.675, 10.414, 12.418], [2.63, 8.012, 12.456], [1.95, 1.077, 12.454], [3.742, 10.481, 12.453], [4.307, 5.725, 12.506], [5.987, 3.469, 12.496], [5.456, 8.11, 12.538], [4.906, 0.997, 12.525], [3.191, 3.362, 12.584], [5.117, 11.289, 13.381], [8.058, 11.268, 13.403], [3.998, 8.888, 13.423], [5.691, 6.534, 13.448], [6.871, 8.862, 13.444], [6.268, 1.791, 13.446], [1.687, 4.135, 13.469], [3.414, 1.763, 13.472], [4.538, 4.164, 13.506], [2.842, 6.48, 13.523], [0.756, 0.171, 14.362], [5.382, 9.7, 14.373], [2.489, 9.658, 14.383], [3.655, 0.128, 14.381], [5.991, 4.938, 14.431], [7.127, 7.282, 14.43], [4.235, 7.28, 14.435], [1.878, 2.56, 14.428], [4.807, 2.534, 14.44], [3.058, 4.9, 14.465], [5.957, 4.927, 16.413], [7.104, 7.306, 16.415], [2.463, 9.676, 16.381], [0.739, 0.158, 16.374], [1.87, 2.553, 16.411], [3.041, 4.914, 16.44], [4.216, 7.294, 16.422], [5.359, 9.688, 16.382], [3.638, 0.147, 16.378], [4.788, 2.533, 16.419], [5.929, 4.925, 18.41], [7.088, 7.311, 18.411], [2.436, 9.684, 18.394], [0.711, 0.159, 18.381], [1.867, 2.542, 18.405], [3.026, 4.924, 18.422], [4.184, 7.309, 18.414], [5.339, 9.684, 18.391], [3.613, 0.16, 18.388], [4.769, 2.544, 18.409], [4.435, 5.703, 19.368], [5.592, 8.088, 19.368], [6.748, 10.461, 19.355], [5.021, 0.935, 19.351], [6.18, 3.318, 19.363], [1.529, 5.703, 19.366], [2.688, 8.088, 19.37], [3.844, 10.461, 19.355], [2.117, 0.934, 19.353], [3.274, 3.317, 19.368], [2.94, 6.482, 20.319], [4.095, 8.865, 20.336], [5.254, 11.238, 20.321], [3.526, 1.708, 20.318], [4.687, 4.096, 20.321], [5.846, 6.482, 20.316], [7.001, 8.865, 20.333], [8.16, 11.238, 20.31], [0.623, 1.71, 20.309], [1.781, 4.098, 20.32], [1.771, 4.099, 22.314], [2.945, 6.49, 22.309], [4.071, 8.879, 22.356], [5.241, 11.223, 22.331], [3.503, 1.715, 22.317], [4.679, 4.085, 22.314], [5.838, 6.481, 22.304], [6.958, 8.882, 22.34], [8.136, 11.239, 22.312], [0.604, 1.724, 22.309]]}, "structure_relaxed_in_r2scan": {"lattice_angstrom": [[5.808, 0.0, 0.0], [2.884, 11.902, 0.0], [3.307, 3.447, 40.135]], "species": ["O", "O", "O", "O", "O", "O", "O", "O", "O", "O", "Co", "Co", "Co", "Co", "Co", "Co", "Co", "Co", "Co", "Co", "O", "O", "O", "O", "O", "O", "O", "O", "O", "O", "Ga", "Ga", "Ga", "O", "O", "O", "O", "O", "Ga", "Ga", "O", "O", "O", "Ga", "O", "Ga", "Ga", "O", "Ga", "Ga", "O", "O", "Ga", "O", "O", "O", "O", "O", "Ga", "O", "O", "Ga", "O", "O", "Ga", "Ga", "Ga", "Ga", "Ga", "Ga", "O", "O", "O", "O", "O", "O", "Ga", "Ga", "Ga", "Ga", "O", "O", "O", "O", "O", "O", "Ga", "Ga", "Ga", "Ga", "O", "O", "O", "O", "O", "O", "Ga", "Ga", "Ga", "Ga", "O", "O", "O", "O", "O", "O", "Ga", "Ga", "Ga", "Ga", "O", "O", "O", "O", "O", "O", "Ga", "Ga", "Ga", "Ga", "O", "O", "O", "O", "O", "O", "Ga", "Ga", "Ga", "Ga", "O", "O", "O", "O", "O", "O", "Ga", "Ga", "Ga", "Ga", "O", "O", "O", "O", "O", "O", "Ga", "Ga", "Ga", "Ga", "O", "O", "O", "O", "O", "O", "Ga", "Ga", "O", "O", "O", "O", "O", "O", "Ga", "Ga", "O", "Ga", "Ga", "O", "Ga", "Ga", "O", "O", "O", "O", "O", "O", "O", "O", "Ga", "Ga", "Ga", "Ga", "O", "O", "O", "O", "O", "O", "O", "O", "O", "O", "Co", "Co", "Co", "Co", "Co", "Co", "Co", "Co", "Co", "Co", "O", "O", "O", "O", "O", "O", "O", "O", "O", "O", "Pd", "Pd", "Pd", "Pd", "Pd", "Pd", "Pd", "Pd", "Pd", "Pd", "O", "O", "O", "O", "O", "O", "O", "O", "O", "O", "Co", "Co", "Co", "Co", "Co", "Co", "Co", "Co", "Co", "Co", "O", "O", "O", "O", "O", "O", "O", "O", "O", "O", "Pd", "Pd", "Pd", "Pd", "Pd", "Pd", "Pd", "Pd", "Pd", "Pd"], "cartesian_positions_angstrom": [[2.508, 3.07, -15.844], [5.427, 3.07, -15.831], [4.219, 0.665, -15.841], [5.951, 10.215, -15.833], [4.768, 7.796, -15.818], [1.331, 0.642, -15.826], [3.046, 10.186, -15.815], [7.685, 7.754, -15.781], [3.61, 5.448, -15.778], [6.542, 5.465, -15.748], [6.185, 8.611, -14.907], [2.73, 1.478, -14.888], [3.956, 3.807, -14.866], [5.629, 1.422, -14.866], [0.992, 3.831, -14.839], [3.268, 8.563, -14.85], [7.389, 10.964, -14.848], [4.426, 10.978, -14.841], [5.0, 6.224, -14.789], [2.154, 6.194, -14.756], [1.2, 2.228, -14.005], [4.154, 2.227, -13.969], [7.592, 9.362, -13.94], [2.947, 11.747, -13.903], [4.681, 9.306, -13.893], [5.301, 4.593, -13.856], [5.837, 11.809, -13.867], [3.526, 7.002, -13.831], [2.5, 4.478, -13.828], [6.256, 7.164, -13.73], [5.487, 8.366, -12.327], [2.679, 3.932, -12.017], [2.912, 0.092, -11.98], [5.999, 10.066, -11.834], [2.592, 2.013, -11.836], [1.618, 5.701, -11.775], [4.414, 7.644, -10.934], [4.154, 4.336, -10.858], [2.68, 6.892, -10.825], [5.919, 5.021, -10.818], [4.329, 0.034, -10.676], [4.356, 11.906, -10.674], [7.066, 8.092, -10.625], [7.192, 10.024, -10.435], [1.444, 3.742, -10.406], [1.447, 1.85, -10.364], [4.297, 10.858, -9.179], [5.82, 5.917, -9.185], [5.653, 7.804, -9.195], [4.355, 1.032, -9.152], [2.817, 6.029, -9.155], [2.712, 9.943, -9.097], [2.998, 4.13, -9.1], [5.826, 9.799, -9.034], [5.938, 1.918, -9.014], [2.841, 2.1, -8.988], [4.494, 7.878, -7.64], [4.371, 11.86, -7.611], [5.821, 4.906, -7.642], [4.201, 4.048, -7.612], [4.293, 0.009, -7.599], [2.869, 7.035, -7.628], [7.095, 8.013, -7.589], [1.585, 3.909, -7.56], [7.306, 9.986, -7.542], [1.372, 1.901, -7.519], [4.339, 10.83, -6.091], [4.345, 1.06, -6.092], [2.988, 4.087, -6.078], [5.698, 7.826, -6.096], [2.737, 9.938, -6.064], [5.946, 1.954, -6.05], [5.916, 9.832, -6.058], [2.77, 2.066, -6.057], [2.849, 6.012, -6.087], [5.842, 5.903, -6.087], [5.802, 4.873, -4.557], [2.89, 7.029, -4.557], [7.328, 10.013, -4.557], [1.364, 1.888, -4.557], [4.192, 3.996, -4.557], [4.5, 7.906, -4.557], [1.58, 3.888, -4.557], [7.111, 8.013, -4.557], [4.309, 0.045, -4.557], [4.382, 11.857, -4.557], [4.339, 10.824, -3.038], [4.352, 1.078, -3.038], [2.982, 4.062, -3.038], [5.709, 7.839, -3.038], [2.729, 9.947, -3.038], [5.962, 1.955, -3.038], [5.926, 9.839, -3.038], [2.766, 2.062, -3.038], [2.847, 5.996, -3.038], [5.844, 5.906, -3.038], [5.802, 4.873, -1.519], [2.89, 7.029, -1.519], [7.328, 10.013, -1.519], [1.364, 1.888, -1.519], [4.192, 3.996, -1.519], [4.5, 7.906, -1.519], [1.58, 3.888, -1.519], [7.111, 8.013, -1.519], [4.309, 0.045, -1.519], [4.382, 11.857, -1.519], [4.339, 10.824, 0.0], [4.352, 1.078, 0.0], [2.982, 4.062, 0.0], [5.709, 7.839, 0.0], [2.729, 9.947, 0.0], [5.962, 1.955, 0.0], [5.926, 9.839, 0.0], [2.766, 2.062, 0.0], [2.847, 5.996, 0.0], [5.844, 5.906, 0.0], [5.802, 4.873, 1.519], [2.89, 7.029, 1.519], [7.328, 10.013, 1.519], [1.364, 1.888, 1.519], [4.192, 3.996, 1.519], [4.5, 7.906, 1.519], [1.58, 3.888, 1.519], [7.111, 8.013, 1.519], [4.309, 0.045, 1.519], [4.382, 11.857, 1.519], [4.339, 10.824, 3.038], [4.352, 1.078, 3.038], [2.982, 4.062, 3.038], [5.709, 7.839, 3.038], [2.729, 9.947, 3.038], [5.962, 1.955, 3.038], [5.926, 9.839, 3.038], [2.766, 2.062, 3.038], [2.847, 5.996, 3.038], [5.844, 5.906, 3.038], [5.802, 4.873, 4.557], [2.89, 7.029, 4.557], [7.328, 10.013, 4.557], [1.364, 1.888, 4.557], [4.192, 3.996, 4.557], [4.5, 7.906, 4.557], [1.58, 3.888, 4.557], [7.111, 8.013, 4.557], [4.309, 0.045, 4.557], [4.382, 11.857, 4.557], [4.344, 10.789, 6.057], [4.397, 1.069, 6.101], [2.939, 4.127, 6.043], [5.715, 7.777, 6.077], [2.736, 9.907, 6.07], [5.999, 1.96, 6.092], [5.932, 9.811, 6.127], [2.824, 2.065, 5.966], [2.78, 6.043, 6.113], [5.844, 5.874, 6.113], [1.578, 1.811, 7.412], [7.332, 10.086, 7.53], [1.52, 3.85, 7.552], [4.105, 4.155, 7.531], [7.079, 7.992, 7.612], [4.365, 11.805, 7.548], [4.472, 7.715, 7.644], [4.415, 0.119, 7.648], [5.781, 4.861, 7.695], [2.824, 6.907, 7.765], [2.808, 1.979, 8.775], [5.701, 7.73, 9.049], [3.057, 3.913, 9.116], [8.15, 10.107, 9.227], [3.983, 10.996, 9.205], [4.494, 1.162, 9.354], [5.816, 5.706, 9.383], [2.863, 5.979, 9.415], [5.277, 9.701, 9.349], [0.482, 0.747, 9.847], [4.655, 3.101, 9.912], [3.313, 0.114, 10.336], [6.876, 8.127, 10.373], [1.751, 3.462, 10.403], [6.708, 10.133, 10.523], [2.0, 1.562, 10.602], [5.906, 4.192, 10.7], [2.162, 6.818, 10.954], [7.205, 5.749, 12.333], [6.682, 10.4, 12.395], [2.637, 7.997, 12.44], [1.961, 1.065, 12.436], [3.754, 10.468, 12.423], [4.317, 5.705, 12.484], [5.998, 3.454, 12.482], [5.459, 8.095, 12.517], [4.919, 0.987, 12.504], [3.204, 3.348, 12.571], [5.123, 11.271, 13.369], [8.07, 11.255, 13.39], [4.006, 8.876, 13.416], [5.693, 6.52, 13.436], [6.877, 8.852, 13.432], [6.28, 1.772, 13.44], [1.696, 4.122, 13.462], [3.43, 1.75, 13.46], [4.552, 4.15, 13.502], [2.846, 6.467, 13.513], [0.761, 0.153, 14.358], [5.386, 9.69, 14.367], [2.492, 9.647, 14.367], [3.658, 0.111, 14.367], [6.002, 4.924, 14.422], [7.126, 7.271, 14.415], [4.235, 7.265, 14.427], [1.885, 2.547, 14.42], [4.816, 2.518, 14.431], [3.064, 4.887, 14.454], [5.956, 4.923, 16.407], [7.103, 7.301, 16.405], [2.463, 9.668, 16.371], [0.738, 0.152, 16.37], [1.871, 2.551, 16.405], [3.044, 4.906, 16.433], [4.211, 7.285, 16.415], [5.356, 9.684, 16.377], [3.64, 0.138, 16.368], [4.792, 2.521, 16.412], [5.926, 4.923, 18.407], [7.085, 7.31, 18.407], [2.435, 9.682, 18.39], [0.71, 0.157, 18.382], [1.866, 2.539, 18.402], [3.025, 4.922, 18.418], [4.181, 7.308, 18.412], [5.337, 9.683, 18.392], [3.614, 0.156, 18.384], [4.769, 2.539, 18.406], [4.429, 5.702, 19.37], [5.586, 8.087, 19.371], [6.744, 10.461, 19.358], [5.018, 0.933, 19.354], [6.175, 3.317, 19.364], [1.523, 5.704, 19.367], [2.682, 8.088, 19.372], [3.839, 10.46, 19.36], [2.114, 0.933, 19.355], [3.271, 3.316, 19.368], [2.928, 6.483, 20.328], [4.083, 8.865, 20.346], [5.245, 11.238, 20.329], [3.517, 1.708, 20.323], [4.677, 4.096, 20.326], [5.834, 6.483, 20.324], [6.99, 8.864, 20.338], [8.15, 11.237, 20.321], [0.614, 1.709, 20.318], [1.771, 4.097, 20.323], [1.754, 4.109, 22.317], [2.928, 6.498, 22.322], [4.057, 8.883, 22.37], [5.228, 11.225, 22.345], [3.489, 1.723, 22.326], [4.661, 4.09, 22.323], [5.821, 6.485, 22.317], [6.943, 8.887, 22.351], [8.121, 11.241, 22.329], [0.588, 1.731, 22.321]]}}, {"contact_face": "(0001)", "contact_strains_percent": [6.7, -6.3], "area_angstrom2": 69.1, "formula": "Co30Ga66O155Pd20", "electron_barrier_eV": 0.97, "hole_barrier_eV": 3.21, "interface_energy_J_per_m2": 0.76, "rough_electron_barriers_at_the_semiconductors_upper_and_lower_faces_from_the_field_in_its_middle_eV": [0.54, 1.41], "k_mesh": [6, 2, 1], "largest_force_eV_per_angstrom": 0.097, "relaxation_settled": true, "thickest_mixed_layer_angstrom": 0.0, "contact_atoms": 110, "contact_atoms_over_3.6_angstrom_from_the_semiconductors": 72, "structure_from_the_learned_potential": {"lattice_angstrom": [[5.808, 0.0, 0.0], [2.884, 11.902, 0.0], [-1.152, -3.557, 41.452]], "species": ["O", "O", "O", "O", "O", "O", "O", "O", "O", "O", "Co", "Co", "Co", "Co", "Co", "Co", "Co", "Co", "Co", "Co", "O", "O", "O", "O", "O", "O", "O", "O", "O", "O", "Ga", "Ga", "Ga", "O", "O", "O", "O", "O", "Ga", "Ga", "O", "O", "O", "Ga", "O", "Ga", "Ga", "Ga", "O", "O", "O", "O", "Ga", "O", "O", "Ga", "O", "O", "O", "Ga", "Ga", "O", "Ga", "O", "Ga", "O", "Ga", "Ga", "Ga", "Ga", "O", "O", "O", "O", "O", "O", "Ga", "Ga", "Ga", "Ga", "O", "O", "O", "O", "O", "O", "Ga", "Ga", "Ga", "Ga", "O", "O", "O", "O", "O", "O", "Ga", "Ga", "Ga", "Ga", "O", "O", "O", "O", "O", "O", "Ga", "Ga", "Ga", "Ga", "O", "O", "O", "O", "O", "O", "Ga", "Ga", "Ga", "Ga", "O", "O", "O", "O", "O", "O", "Ga", "Ga", "Ga", "Ga", "O", "O", "O", "O", "O", "O", "Ga", "Ga", "Ga", "Ga", "O", "O", "O", "O", "O", "O", "Ga", "Ga", "Ga", "Ga", "O", "O", "O", "O", "O", "O", "Ga", "Ga", "Ga", "Ga", "O", "O", "O", "O", "O", "O", "O", "O", "O", "Ga", "Ga", "O", "O", "O", "Ga", "Ga", "Ga", "Ga", "O", "Ga", "O", "O", "Ga", "O", "O", "O", "O", "O", "Ga", "Ga", "Ga", "O", "O", "O", "O", "O", "O", "O", "O", "O", "O", "Co", "Co", "Co", "Co", "Co", "Co", "Co", "Co", "Co", "Co", "O", "O", "O", "O", "O", "O", "O", "O", "O", "O", "Pd", "Pd", "Pd", "Pd", "Pd", "Pd", "Pd", "Pd", "Pd", "Pd", "O", "O", "O", "O", "O", "O", "O", "O", "O", "O", "Co", "Co", "Co", "Co", "Co", "Co", "Co", "Co", "Co", "Co", "O", "O", "O", "O", "O", "O", "O", "O", "O", "O", "Pd", "Pd", "Pd", "Pd", "Pd", "Pd", "Pd", "Pd", "Pd", "Pd"], "cartesian_positions_angstrom": [[2.007, 3.965, -15.975], [3.194, 1.532, -15.97], [4.947, 3.994, -15.965], [2.676, 8.702, -15.945], [5.564, 8.719, -15.934], [4.372, 11.088, -15.935], [6.086, 1.568, -15.945], [7.275, 11.121, -15.926], [6.687, 6.333, -15.91], [3.794, 6.323, -15.908], [3.407, 3.152, -15.073], [7.012, 7.952, -14.981], [6.354, 3.206, -14.993], [1.681, 0.793, -14.983], [2.889, 10.329, -14.965], [5.772, 10.3, -14.961], [4.053, 7.937, -14.952], [4.628, 0.804, -14.96], [2.279, 5.549, -14.941], [5.203, 5.543, -14.937], [7.206, 9.539, -14.131], [1.92, 2.4, -14.132], [4.281, 9.531, -14.038], [0.204, 0.029, -14.042], [2.568, 7.16, -14.024], [4.813, 2.447, -14.036], [6.587, 4.762, -14.024], [3.678, 4.668, -14.01], [5.497, 7.223, -13.906], [3.108, 0.021, -13.911], [4.212, 3.451, -12.414], [5.896, 7.793, -12.149], [3.042, 0.324, -12.057], [6.538, 9.45, -11.859], [3.002, 2.162, -11.822], [4.37, 5.172, -11.539], [5.809, 3.178, -11.506], [7.161, 6.551, -11.475], [3.151, 6.399, -10.924], [6.175, 4.987, -10.866], [1.599, 0.149, -10.845], [4.525, 7.756, -10.8], [4.375, 0.032, -10.744], [1.436, 2.247, -10.667], [1.974, 4.113, -10.416], [7.298, 10.114, -10.431], [4.372, 10.958, -9.345], [4.422, 1.152, -9.227], [2.803, 9.931, -9.175], [5.867, 5.901, -9.151], [5.864, 9.762, -9.151], [6.06, 1.956, -9.11], [5.434, 7.773, -9.073], [3.016, 6.054, -9.082], [2.867, 2.125, -9.015], [2.895, 4.135, -8.854], [4.347, 0.041, -7.694], [4.419, 11.808, -7.69], [7.05, 8.049, -7.658], [5.795, 4.911, -7.611], [2.808, 7.072, -7.594], [4.217, 3.994, -7.534], [1.415, 1.834, -7.587], [4.417, 7.961, -7.532], [7.316, 10.026, -7.566], [1.552, 3.903, -7.486], [4.339, 10.845, -6.113], [4.363, 1.043, -6.116], [2.971, 4.067, -6.013], [5.695, 7.851, -6.052], [2.731, 9.951, -6.093], [5.982, 1.903, -6.098], [5.926, 9.851, -6.086], [2.784, 2.042, -6.077], [2.821, 6.011, -6.088], [5.835, 5.93, -6.079], [5.802, 4.873, -4.557], [2.89, 7.029, -4.557], [7.328, 10.013, -4.557], [1.364, 1.888, -4.557], [4.192, 3.996, -4.557], [4.5, 7.906, -4.557], [1.58, 3.888, -4.557], [7.111, 8.013, -4.557], [4.309, 0.045, -4.557], [4.382, 11.857, -4.557], [4.339, 10.824, -3.038], [4.352, 1.078, -3.038], [2.982, 4.062, -3.038], [5.709, 7.839, -3.038], [2.729, 9.947, -3.038], [5.962, 1.955, -3.038], [5.926, 9.839, -3.038], [2.766, 2.062, -3.038], [2.847, 5.996, -3.038], [5.844, 5.906, -3.038], [5.802, 4.873, -1.519], [2.89, 7.029, -1.519], [7.328, 10.013, -1.519], [1.364, 1.888, -1.519], [4.192, 3.996, -1.519], [4.5, 7.906, -1.519], [1.58, 3.888, -1.519], [7.111, 8.013, -1.519], [4.309, 0.045, -1.519], [4.382, 11.857, -1.519], [4.339, 10.824, 0.0], [4.352, 1.078, 0.0], [2.982, 4.062, 0.0], [5.709, 7.839, 0.0], [2.729, 9.947, 0.0], [5.962, 1.955, 0.0], [5.926, 9.839, 0.0], [2.766, 2.062, 0.0], [2.847, 5.996, 0.0], [5.844, 5.906, 0.0], [5.802, 4.873, 1.519], [2.89, 7.029, 1.519], [7.328, 10.013, 1.519], [1.364, 1.888, 1.519], [4.192, 3.996, 1.519], [4.5, 7.906, 1.519], [1.58, 3.888, 1.519], [7.111, 8.013, 1.519], [4.309, 0.045, 1.519], [4.382, 11.857, 1.519], [4.339, 10.824, 3.038], [4.352, 1.078, 3.038], [2.982, 4.062, 3.038], [5.709, 7.839, 3.038], [2.729, 9.947, 3.038], [5.962, 1.955, 3.038], [5.926, 9.839, 3.038], [2.766, 2.062, 3.038], [2.847, 5.996, 3.038], [5.844, 5.906, 3.038], [5.802, 4.873, 4.557], [2.89, 7.029, 4.557], [7.328, 10.013, 4.557], [1.364, 1.888, 4.557], [4.192, 3.996, 4.557], [4.5, 7.906, 4.557], [1.58, 3.888, 4.557], [7.111, 8.013, 4.557], [4.309, 0.045, 4.557], [4.382, 11.857, 4.557], [4.342, 10.863, 6.111], [4.329, 1.059, 6.088], [2.999, 4.068, 6.057], [5.7, 7.83, 6.061], [2.738, 9.965, 6.101], [5.922, 1.971, 6.051], [5.91, 9.844, 6.075], [2.756, 2.064, 6.099], [2.846, 5.988, 6.08], [5.868, 5.902, 6.094], [1.316, 1.918, 7.502], [7.29, 10.023, 7.533], [2.871, 7.028, 7.581], [5.863, 4.866, 7.607], [4.245, 3.994, 7.59], [7.108, 8.019, 7.626], [1.618, 3.858, 7.643], [4.498, 7.858, 7.624], [4.264, 0.059, 7.649], [4.366, 11.91, 7.67], [5.813, 9.824, 8.946], [5.844, 1.984, 9.025], [2.826, 5.994, 9.094], [5.683, 7.745, 9.121], [3.157, 4.127, 9.12], [2.705, 10.043, 9.145], [5.881, 5.828, 9.167], [2.831, 2.182, 9.222], [4.29, 1.018, 9.233], [4.313, 10.897, 9.249], [1.291, 1.907, 10.363], [7.105, 10.087, 10.384], [7.155, 8.164, 10.592], [2.772, 6.932, 10.706], [1.417, 0.154, 10.77], [4.162, 0.042, 10.803], [5.868, 5.014, 10.857], [4.572, 7.423, 10.846], [4.071, 4.381, 10.892], [1.358, 3.578, 10.976], [5.59, 9.909, 11.512], [1.569, 5.871, 11.638], [5.815, 8.187, 12.159], [5.577, 11.653, 12.172], [2.653, 4.387, 12.314], [2.321, 1.075, 13.53], [7.371, 8.273, 13.591], [3.966, 3.577, 13.627], [1.288, 3.617, 13.64], [4.665, 8.291, 13.675], [3.498, 10.688, 13.663], [2.916, 5.844, 13.707], [5.214, 1.158, 13.687], [5.754, 5.921, 13.746], [6.364, 10.77, 13.731], [5.464, 2.756, 14.594], [3.088, 7.503, 14.614], [7.778, 9.906, 14.608], [0.79, 0.364, 14.607], [2.581, 2.757, 14.659], [4.857, 9.92, 14.664], [1.377, 5.152, 14.698], [4.298, 5.133, 14.702], [3.754, 0.424, 14.693], [6.002, 7.504, 14.732], [1.058, 1.986, 15.56], [3.344, 9.103, 15.562], [8.033, 11.499, 15.597], [4.013, 2.023, 15.605], [5.717, 4.354, 15.62], [1.637, 6.759, 15.633], [6.281, 9.142, 15.623], [4.479, 6.749, 15.638], [2.781, 4.327, 15.643], [5.092, 11.524, 15.621], [5.685, 4.355, 17.614], [2.762, 4.335, 17.629], [7.428, 6.742, 17.624], [4.486, 6.729, 17.625], [3.336, 9.106, 17.58], [7.999, 11.493, 17.595], [6.257, 9.127, 17.607], [5.076, 11.499, 17.601], [1.04, 1.979, 17.576], [3.979, 1.993, 17.604], [5.661, 4.349, 19.617], [2.757, 4.347, 19.621], [7.398, 6.724, 19.618], [4.495, 6.723, 19.619], [3.329, 9.105, 19.59], [7.97, 11.491, 19.593], [6.233, 9.106, 19.604], [5.069, 11.491, 19.595], [1.021, 1.972, 19.59], [3.924, 1.973, 19.603], [4.169, 3.569, 20.576], [1.264, 3.568, 20.572], [5.905, 5.949, 20.576], [3.002, 5.95, 20.577], [7.643, 8.331, 20.565], [6.478, 10.712, 20.555], [4.739, 8.331, 20.563], [3.575, 10.712, 20.549], [5.334, 1.192, 20.554], [2.429, 1.192, 20.555], [2.674, 2.79, 21.534], [5.581, 2.789, 21.534], [4.415, 5.173, 21.536], [1.509, 5.172, 21.532], [6.151, 7.558, 21.531], [4.984, 9.94, 21.508], [3.248, 7.559, 21.527], [7.89, 9.938, 21.516], [3.842, 0.414, 21.511], [0.938, 0.412, 21.505], [1.512, 5.16, 23.525], [4.414, 5.174, 23.533], [3.234, 7.546, 23.53], [6.142, 7.555, 23.535], [4.952, 9.914, 23.505], [0.902, 0.402, 23.499], [7.849, 9.918, 23.516], [3.829, 0.426, 23.507], [2.656, 2.78, 23.546], [5.556, 2.78, 23.542]]}, "structure_relaxed_in_r2scan": {"lattice_angstrom": [[5.808, 0.0, 0.0], [2.884, 11.902, 0.0], [-1.159, -3.501, 41.466]], "species": ["O", "O", "O", "O", "O", "O", "O", "O", "O", "O", "Co", "Co", "Co", "Co", "Co", "Co", "Co", "Co", "Co", "Co", "O", "O", "O", "O", "O", "O", "O", "O", "O", "O", "Ga", "Ga", "Ga", "O", "O", "O", "O", "O", "Ga", "Ga", "O", "O", "O", "Ga", "O", "Ga", "Ga", "Ga", "O", "O", "O", "O", "Ga", "O", "O", "Ga", "O", "O", "O", "Ga", "Ga", "O", "Ga", "O", "Ga", "O", "Ga", "Ga", "Ga", "Ga", "O", "O", "O", "O", "O", "O", "Ga", "Ga", "Ga", "Ga", "O", "O", "O", "O", "O", "O", "Ga", "Ga", "Ga", "Ga", "O", "O", "O", "O", "O", "O", "Ga", "Ga", "Ga", "Ga", "O", "O", "O", "O", "O", "O", "Ga", "Ga", "Ga", "Ga", "O", "O", "O", "O", "O", "O", "Ga", "Ga", "Ga", "Ga", "O", "O", "O", "O", "O", "O", "Ga", "Ga", "Ga", "Ga", "O", "O", "O", "O", "O", "O", "Ga", "Ga", "Ga", "Ga", "O", "O", "O", "O", "O", "O", "Ga", "Ga", "Ga", "Ga", "O", "O", "O", "O", "O", "O", "Ga", "Ga", "Ga", "Ga", "O", "O", "O", "O", "O", "O", "O", "O", "O", "Ga", "Ga", "O", "O", "O", "Ga", "Ga", "Ga", "Ga", "O", "Ga", "O", "O", "Ga", "O", "O", "O", "O", "O", "Ga", "Ga", "Ga", "O", "O", "O", "O", "O", "O", "O", "O", "O", "O", "Co", "Co", "Co", "Co", "Co", "Co", "Co", "Co", "Co", "Co", "O", "O", "O", "O", "O", "O", "O", "O", "O", "O", "Pd", "Pd", "Pd", "Pd", "Pd", "Pd", "Pd", "Pd", "Pd", "Pd", "O", "O", "O", "O", "O", "O", "O", "O", "O", "O", "Co", "Co", "Co", "Co", "Co", "Co", "Co", "Co", "Co", "Co", "O", "O", "O", "O", "O", "O", "O", "O", "O", "O", "Pd", "Pd", "Pd", "Pd", "Pd", "Pd", "Pd", "Pd", "Pd", "Pd"], "cartesian_positions_angstrom": [[1.984, 3.921, -15.956], [3.169, 1.481, -15.954], [4.92, 3.942, -15.953], [2.647, 8.643, -15.938], [5.542, 8.671, -15.917], [4.34, 11.034, -15.922], [6.061, 1.515, -15.933], [7.246, 11.072, -15.914], [6.66, 6.281, -15.902], [3.769, 6.274, -15.89], [3.381, 3.102, -15.059], [6.988, 7.894, -14.966], [6.327, 3.16, -14.978], [1.648, 0.739, -14.967], [2.858, 10.275, -14.955], [5.734, 10.249, -14.94], [4.023, 7.892, -14.94], [4.604, 0.752, -14.946], [2.244, 5.506, -14.928], [5.173, 5.486, -14.928], [7.175, 9.484, -14.128], [1.886, 2.349, -14.115], [4.251, 9.479, -14.006], [0.174, -0.029, -14.012], [2.543, 7.12, -13.986], [4.785, 2.4, -14.012], [6.558, 4.714, -13.991], [3.65, 4.618, -13.981], [5.472, 7.176, -13.888], [3.08, -0.026, -13.882], [4.187, 3.435, -12.423], [5.861, 7.798, -12.168], [3.018, 0.32, -12.051], [6.506, 9.444, -11.833], [2.982, 2.152, -11.787], [4.32, 5.136, -11.484], [5.779, 3.155, -11.508], [7.119, 6.558, -11.457], [3.112, 6.401, -10.938], [6.141, 4.982, -10.88], [1.579, 0.146, -10.823], [4.487, 7.75, -10.808], [4.353, 0.021, -10.728], [1.4, 2.245, -10.675], [1.914, 4.098, -10.382], [7.297, 10.108, -10.43], [4.366, 10.95, -9.34], [4.408, 1.146, -9.231], [2.795, 9.924, -9.16], [5.854, 5.92, -9.142], [5.858, 9.749, -9.137], [6.046, 1.95, -9.095], [5.388, 7.771, -9.097], [2.996, 6.054, -9.083], [2.867, 2.126, -8.978], [2.894, 4.134, -8.865], [4.341, 0.03, -7.687], [4.413, 11.811, -7.686], [7.05, 8.046, -7.613], [5.798, 4.924, -7.616], [2.802, 7.061, -7.593], [4.215, 4.014, -7.531], [1.414, 1.84, -7.596], [4.41, 7.954, -7.526], [7.314, 10.013, -7.57], [1.555, 3.912, -7.473], [4.337, 10.846, -6.12], [4.363, 1.037, -6.127], [2.973, 4.063, -6.028], [5.697, 7.854, -6.068], [2.727, 9.962, -6.08], [5.986, 1.894, -6.087], [5.925, 9.858, -6.065], [2.783, 2.039, -6.056], [2.824, 6.006, -6.075], [5.829, 5.93, -6.066], [5.802, 4.873, -4.557], [2.89, 7.029, -4.557], [7.328, 10.013, -4.557], [1.364, 1.888, -4.557], [4.192, 3.996, -4.557], [4.5, 7.906, -4.557], [1.58, 3.888, -4.557], [7.111, 8.013, -4.557], [4.309, 0.045, -4.557], [4.382, 11.857, -4.557], [4.339, 10.824, -3.038], [4.352, 1.078, -3.038], [2.982, 4.062, -3.038], [5.709, 7.839, -3.038], [2.729, 9.947, -3.038], [5.962, 1.955, -3.038], [5.926, 9.839, -3.038], [2.766, 2.062, -3.038], [2.847, 5.996, -3.038], [5.844, 5.906, -3.038], [5.802, 4.873, -1.519], [2.89, 7.029, -1.519], [7.328, 10.013, -1.519], [1.364, 1.888, -1.519], [4.192, 3.996, -1.519], [4.5, 7.906, -1.519], [1.58, 3.888, -1.519], [7.111, 8.013, -1.519], [4.309, 0.045, -1.519], [4.382, 11.857, -1.519], [4.339, 10.824, 0.0], [4.352, 1.078, 0.0], [2.982, 4.062, 0.0], [5.709, 7.839, 0.0], [2.729, 9.947, 0.0], [5.962, 1.955, 0.0], [5.926, 9.839, 0.0], [2.766, 2.062, 0.0], [2.847, 5.996, 0.0], [5.844, 5.906, 0.0], [5.802, 4.873, 1.519], [2.89, 7.029, 1.519], [7.328, 10.013, 1.519], [1.364, 1.888, 1.519], [4.192, 3.996, 1.519], [4.5, 7.906, 1.519], [1.58, 3.888, 1.519], [7.111, 8.013, 1.519], [4.309, 0.045, 1.519], [4.382, 11.857, 1.519], [4.339, 10.824, 3.038], [4.352, 1.078, 3.038], [2.982, 4.062, 3.038], [5.709, 7.839, 3.038], [2.729, 9.947, 3.038], [5.962, 1.955, 3.038], [5.926, 9.839, 3.038], [2.766, 2.062, 3.038], [2.847, 5.996, 3.038], [5.844, 5.906, 3.038], [5.802, 4.873, 4.557], [2.89, 7.029, 4.557], [7.328, 10.013, 4.557], [1.364, 1.888, 4.557], [4.192, 3.996, 4.557], [4.5, 7.906, 4.557], [1.58, 3.888, 4.557], [7.111, 8.013, 4.557], [4.309, 0.045, 4.557], [4.382, 11.857, 4.557], [4.343, 10.863, 6.123], [4.341, 1.063, 6.087], [2.996, 4.069, 6.078], [5.699, 7.833, 6.08], [2.737, 9.963, 6.084], [5.938, 1.964, 6.043], [5.913, 9.844, 6.058], [2.762, 2.062, 6.078], [2.845, 5.989, 6.068], [5.856, 5.902, 6.084], [1.338, 1.923, 7.513], [7.299, 10.012, 7.548], [2.861, 7.014, 7.589], [5.858, 4.877, 7.614], [4.234, 4.018, 7.599], [7.097, 8.006, 7.598], [1.618, 3.88, 7.599], [4.492, 7.84, 7.618], [4.28, 0.05, 7.611], [4.359, 11.902, 7.67], [5.798, 9.814, 8.935], [5.871, 2.006, 9.003], [2.812, 5.991, 9.101], [5.66, 7.759, 9.141], [3.152, 4.12, 9.155], [2.689, 9.989, 9.123], [5.885, 5.84, 9.166], [2.828, 2.163, 9.151], [4.323, 1.012, 9.204], [4.284, 10.871, 9.252], [1.327, 1.889, 10.348], [7.055, 10.145, 10.402], [7.124, 8.191, 10.598], [2.745, 6.959, 10.705], [1.364, 0.137, 10.755], [4.182, 0.045, 10.705], [5.891, 4.994, 10.846], [4.544, 7.442, 10.826], [4.103, 4.361, 10.882], [1.43, 3.586, 10.898], [5.508, 9.892, 11.486], [1.567, 5.868, 11.624], [5.79, 8.178, 12.158], [5.058, 11.441, 12.385], [2.664, 4.394, 12.322], [2.274, 1.08, 13.566], [7.364, 8.283, 13.579], [3.951, 3.581, 13.62], [1.289, 3.634, 13.62], [4.668, 8.304, 13.681], [3.594, 10.754, 13.603], [2.92, 5.855, 13.695], [5.221, 1.175, 13.692], [5.751, 5.941, 13.729], [6.333, 10.76, 13.733], [5.449, 2.766, 14.606], [3.093, 7.513, 14.616], [7.753, 9.908, 14.609], [0.788, 0.405, 14.661], [2.567, 2.776, 14.67], [4.877, 9.929, 14.704], [1.377, 5.164, 14.692], [4.297, 5.149, 14.703], [3.746, 0.426, 14.685], [6.006, 7.513, 14.735], [1.033, 2.013, 15.593], [3.324, 9.11, 15.568], [8.012, 11.499, 15.607], [3.994, 2.026, 15.613], [5.713, 4.368, 15.62], [1.638, 6.766, 15.637], [6.301, 9.156, 15.632], [4.475, 6.761, 15.643], [2.776, 4.345, 15.644], [5.089, 11.534, 15.645], [5.679, 4.377, 17.62], [2.754, 4.341, 17.635], [7.424, 6.753, 17.632], [4.476, 6.744, 17.634], [3.318, 9.111, 17.594], [7.985, 11.502, 17.609], [6.272, 9.15, 17.625], [5.07, 11.51, 17.624], [1.019, 1.994, 17.604], [3.966, 2.004, 17.617], [5.651, 4.36, 19.624], [2.746, 4.356, 19.63], [7.388, 6.735, 19.626], [4.484, 6.736, 19.628], [3.319, 9.115, 19.603], [7.961, 11.504, 19.608], [6.224, 9.119, 19.617], [5.057, 11.502, 19.616], [1.009, 1.982, 19.611], [3.913, 1.984, 19.618], [4.153, 3.581, 20.592], [1.25, 3.58, 20.589], [5.89, 5.96, 20.59], [2.988, 5.96, 20.59], [7.629, 8.341, 20.581], [6.463, 10.723, 20.576], [4.726, 8.343, 20.58], [3.56, 10.722, 20.569], [5.319, 1.203, 20.576], [2.414, 1.203, 20.578], [2.655, 2.8, 21.558], [5.56, 2.802, 21.554], [4.395, 5.184, 21.555], [1.488, 5.183, 21.549], [6.132, 7.566, 21.551], [4.962, 9.947, 21.534], [3.228, 7.567, 21.547], [7.869, 9.945, 21.537], [3.822, 0.424, 21.535], [0.916, 0.419, 21.533], [1.482, 5.164, 23.545], [4.393, 5.19, 23.558], [3.204, 7.549, 23.55], [6.118, 7.566, 23.558], [4.923, 9.922, 23.533], [0.872, 0.409, 23.529], [7.823, 9.924, 23.54], [3.806, 0.439, 23.532], [2.632, 2.789, 23.574], [5.535, 2.791, 23.562]]}}], "notes_on_the_results": {"notes": ["the search could add or remove atoms at the chemical potentials given, as if from a reservoir, and the interface energy includes what that gained; had the two crystals been their only source, with pure elements left over, the same cells would give 2.69 J/m², or less if those elements reacted in turn", "the valence edge is the highest level on the k-mesh, without spin–orbit coupling, so the gap and the hole barrier may be a little over this method's converged values"]}, "run_times": ["structure search with the learned potential PET-MAD, 2 runs (264 to 271 atoms): 1,189 to 1,323 s each on 16 vCPUs (AMD EPYC).", "r²SCAN relaxation, 2 runs (264 to 271 atoms): 886 to 1,255 s each on 16 vCPUs (Intel Xeon).", "r²SCAN single point (264 atoms): 926 s on 60 vCPUs (Intel Xeon).", "r²SCAN single point (271 atoms): 444 s on 60 vCPUs (Intel Xeon)."]}